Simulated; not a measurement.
{"formula": "CaAu4Al2", "space_group": "I4/mmm", "property": "Mössbauer parameters", "of": {"nucleus": "197Au"}, "method": {"name": "r²SCAN", "program": "dft", "known_error": "Those of linear gold(I) were 11 to 38% too small, and those of square-planar gold(III) up to 1.9 mm/s off, most of all where the measured one is near zero."}, "notes": ["Spin–orbit coupling is left out, which can move the gradients at and beside Au. In our tests it moved some heavy elements' by next to nothing, and Bi's in Bi₂Se₃ by over half.", "The line was fitted to shifts from −1.47 to +2.45 mm/s, so one outside that range may be further off."], "structure": {"cell": {"a": 6.851, "c": 5.442}, "sites": [["Ca", "2a", 0, 0, 0], ["Au", "8h", 0.2971, 0.2971, 0], ["Al", "4d", 0, 0.5, 0.25]], "relaxed_in": "r²SCAN", "starting_structure": "a calculated one from the Open Quantum Materials Database"}, "values": {"sites": {"Au": {"isomer_shift_mm_per_s": null, "quadrupole_splitting_mm_per_s": 1.74, "Vzz_1e21_V_per_m2": 16.2, "asymmetry": 0.32, "Vzz_axis": "at right angles to c (towards a neighbouring Ca)"}}}, "ground_state": {"method": "r²SCAN", "program": "dft", "energy_above_hull_meV_per_atom": 29, "magnetic_order": "none"}, "notes_on_the_results": {"notes": ["The parameters are for atoms at rest. Velocities are for the γ ray of 77.3 keV. The splitting has the sign of eQVzz, for the ground level's tabulated quadrupole moment Q of +547 mb (Stone, IAEA, INDC(NDS)-0833, 2021).", "At Au the isomer shift comes out as +3.24 mm/s.", "By Löwdin's projections in the DFT code, Au's d orbitals hold 9.66 electrons, and dxy + dx²−y² − (dxz + dyz)/2 − dz² is −0.05, with z along the axis of Vzz. These counts move charge from anions to cations, so they compare only between sites with like neighbours, and to about 0.03 electron. A positive imbalance makes Vzz more positive, but uneven p orbitals, which aren't counted, often outweigh it.", "The isomer shift is against a source in Pt, from the density at the nucleus by a straight line that is fitted to the measured shifts of 12 sites. It misses those by nearly a fifth of their range, so the shift isn't given as a value."]}, "run_times": {"this_property": ["r²SCAN single point with electric field gradients (7 atoms, 15×15×15 k-mesh): 43 s on 4 vCPUs (Intel Xeon).", "r²SCAN single point with electric field gradients on a coarser k-mesh as a check (7 atoms, 1,536 k-points): 23 s on 4 vCPUs (Intel Xeon).", "r²SCAN single point (7 atoms, 9×9×9 k-mesh): 12 s on 4 vCPUs (AMD EPYC).", "Together these used 5.2 vCPU-minutes."]}}